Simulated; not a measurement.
{"formula": "La3Ni8Al", "space_group": "R3m", "property": "Bader charges", "method": {"name": "r²SCAN, with Bader's analysis of the density", "program": "our DFT code", "known_error": "In our tests on over 100 crystals, our DFT code's and VASP's mean charges of an element differed by 0.01 e in the median, and by about 0.3 e at most, in perchlorates, where our DFT code's match a calculation with all the electrons."}, "notes": ["Sites are numbered by element in the order of the structure's list, and are given only where an element's atoms differ by 0.05 e or more.", "A Bader charge is not an oxidation state: in a salt it's usually smaller, and in an alloy it also counts how the atoms share the space.", "Our own script averages the atoms' charges, and gives any maximum of the density on a bond between two like atoms of a non-metal or metalloid to those atoms.", "Electrons between the atoms, as in an electride, count as an atom's unless the density has a maximum there."], "structure": {"cell": {"a": 5.053, "c": 24.89}, "sites": [["La", "3a", 0, 0, 0], ["La", "3a", 0, 0, 0.1271], ["La", "3a", 0, 0, 0.5118], ["Ni", "3a", 0, 0, 0.3149], ["Ni", "3a", 0, 0, 0.8158], ["Ni", "9b", 0.167, 0.833, 0.903], ["Ni", "9b", 0.1695, 0.8305, 0.3955], ["Al", "3a", 0, 0, 0.6357]], "relaxed_in": "r²SCAN", "starting_structure": "a calculated one from the Alexandria database"}, "values": {"mean_charges_e": {"La": 1.15, "Ni": -0.51, "Al": 0.67}, "charges_of_unlike_sites_e": {"Ni1": -0.44, "Ni2": -0.56, "Ni3": -0.49, "Ni4": -0.55}, "mean_basin_volumes_Å3": {"La": 19.1, "Ni": 14.1, "Al": 13.3}}, "ground_state": {"method": "r²SCAN", "program": "our DFT code", "energy_above_hull_meV_per_atom": 79, "magnetic_order": "none"}, "run_times": {"this_property": ["Our DFT code, r²SCAN single point with Bader charges (12 atoms, 500 k-points): 85 s on 4 vCPUs (Intel Xeon)."]}}